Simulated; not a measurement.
{"formula": "La6FeCoIn2", "space_group": "I4mm", "property": "surface energy and work function", "of": {"face": "(0 0 1)", "terminations": ["Fe, with La4Co at 0.21 Å beneath it as cut", "La2In2, with La4Co at 2.64 Å beneath it as cut"]}, "method": {"name": "r²SCAN on a slab", "program": "dft", "known_error": "In our r²SCAN tests, work functions were 0.2 eV too low on average and up to 0.7 (37 faces of 16 crystals), and five elements' mean surface energies within 21% of measurement; compounds' are untested."}, "notes": ["The slab has no spin, so any moment that Fe or Co would take up at the face is left out.", "The surface stress is rough: in our test on one face of a metal, it went from 0.8 to 1.9 N/m with the mesh and the thickness.", "The slab's two sides differ, so its energy and stress are their means, and any pair of numbers is in the order of the terminations.", "The slab is bare and stoichiometric. A learned potential (PET-OMat) chose its cut and starting positions, from which r²SCAN relaxed it, with its middle held. A reconstruction may have been missed, and no other thickness was tried.", "The remaining notes are on the crystal's structure and ground state.", "r²SCAN puts the magnetic metals Cr, Fe and Co too low in energy beside many of their compounds, so one that has been made can seem unstable, most of all where that element is among its competing phases."], "values": {"mean_surface_energy_J_per_m2": 0.75, "work_function_eV": [3.1, 2.86], "mean_tensile_surface_stress_averaged_over_directions_N_per_m": 1.0, "outer_atoms_move_out_from_slab_middle_A": [{"Fe": -0.49}, {"In": -0.3, "La": {"least": 0.0, "greatest": 0.15}}]}, "structure": {"cell": {"a": 7.485, "c": 10.526}, "sites": [["La", "2a", 0, 0, 0.006], ["La", "2a", 0, 0, 0.5], ["La", "8c", 0.2491, 0.2491, 0.2493], ["Fe", "2a", 0, 0, 0.2288], ["Co", "2a", 0, 0, 0.7468], ["In", "4b", 0, 0.5, 0.4968]], "relaxed_in": "r²SCAN", "starting_structure": "a calculated one from the Alexandria database", "slab": {"atoms": 30, "thickness_A": 15.8, "surface_cell": {"a": 7.48, "b": 7.48, "gamma": 90.0}}}, "ground_state": {"method": "r²SCAN", "program": "dft", "energy_above_hull_meV_per_atom": 121, "magnetic_order": "none"}, "notes_on_the_results": {"notes": ["The cut breaks 14.3 La–In (3.75 Å), 14.3 La–La (3.68 to 3.73 Å), 1.8 La–Co (2.60 Å) and 1.8 La–Fe (2.35 Å) bonds per nm², for the two new faces together.", "Another cut of this face gives 0.76 J/m², as the mean of its two sides."]}, "run_times": {"this_property": ["The learned potential PET-OMat, first guess at the structure, which DFT may not use (10 atoms): 10 s on 4 vCPUs (AMD EPYC).", "The learned potential PET-OMat, screening and relaxations of candidate slabs, 3 runs (at most 112 atoms): from 67 s (1 face) to 5.5 min (12 faces) on 16 vCPUs, summing to 7.7 min.", "r²SCAN relaxation in a fixed cell, 5 runs (30 atoms, 25 k-points, cell with vacuum): from 85 s (8 steps) to 5.4 min (7 steps) on 16 vCPUs (Intel Xeon), summing to 17 min.", "r²SCAN single point, 8 runs: from 36 s to 3.1 min (both of those: 30 atoms, 64 k-points, cell with vacuum) on 16 vCPUs, summing to 14 min.", "Together these used 10 vCPU-hours.", "These runs were for 5 cuts of its faces together."]}}